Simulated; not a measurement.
{"property": "core-level binding energies and their shifts (XPS)", "surface": "bare anatase TiO₂(101)", "species": "MoF6 (molybdenum hexafluoride), adsorbed whole. Its Mo is bonded to 1 O of the surface; 2 of its F are each bonded to 1 Ti of the surface.", "structure_from": "r²SCAN+rVV10 in our DFT code relaxed it, after a search with a learned potential. It's the lowest structure found in which the adsorbate stays whole, but the search also met a lower product of a reaction. In that functional it lies at -0.65 eV from the clean slab and the free adsorbate.", "series": ["Core levels after adsorption of compounds of Mo on bare anatase TiO₂(101), changing the ligands", "Core levels after adsorption of MoF6 on bare oxides, changing the oxide"], "slab": "The slab was cut from the bulk crystal, with 4 corrugated layers, of which the lowest is held. Its back is bare and relaxed. Here its cell has 96 O, 48 Ti, Mo and 6 F in all, on 1.16 nm², which makes 0.86 of the added species per nm².", "definition": "A binding energy is the energy that takes one electron out of that atom's core shell, with the other electrons relaxed and the nuclei held, as in the main line of an X-ray photoelectron spectrum (XPS). It counts from the clean face's vacuum level, with the substrate's own lines held where they are on the clean face, as spectra are aligned in practice. A measured spectrum counts from the sample's Fermi level, and so lies several eV lower, so it's the distances between the lines here, the substrate's included, that compare with one. A shift is this line less the other, so that a positive one is a higher binding energy. Its initial-state part is the change in the depth of the shell's Kohn–Sham level without a hole, and its final-state part is the rest, which is negative where the hole is better screened. Satellites, multiplets and vibrations are left out.", "method": "Plane-wave PAW DFT in VASP 6.6.1, in r²SCAN, HSE06 and PBEsol, all on that one structure, with a cutoff of 450 eV, real-space projectors, Gaussian smearing of 0.05 eV, the Γ point, and the Coulomb kernel cut off across the vacuum. The PAW files are O, Ti_sv, Mo_sv and F. Each energy is the difference of two self-consistent total energies, with and without the hole (ΔSCF). The hole is spherical and has no spin, and the rest of the core is frozen. The runs have no spin. The electron leaves the slab. Our own classical correction turns the thin slab, with a hole in every cell, into a thick solid with one hole. It treats the hole as a charge in a layered dielectric (after Komsa and Pasquarello, Phys. Rev. Lett. 110, 095505, 2013), whose permittivity is the slab's own answer to a field in r²SCAN. With a hole the bands' fillings are held, with few or no empty bands, so VASP's warnings of too few bands and of their order are expected. The energy is minimised until a step gains under 3 meV, or for at most 16 steps (twice, if those still gain over 30), in PBEsol from the ground state's orbitals, and then in each other functional from the last one's. That aims at the state which grows out of the ground state, though where the hole pulls an empty level down, electrons can drift into it. Charges are Bader's, from critic2, and count the hole's own. They're only a rough guide to a shift, since a hole makes its atom's basin swell, and the border between two atoms of one element moves easily. So a species' gain of Bader electrons overstates what the hole draws from the slab, most of all where its atom is bonded to the surface. A bond here is a distance within about 0.4 Å of the sum of two covalent radii.", "scale": "", "known_errors": "Our lab check was on OH, water and small molecules on oxides, half of them on TiO₂. r²SCAN missed 14 measured shifts between two lines of one element in one sample by 0.30 eV on average, or 11% of their mean size (HSE06 by 0.31 eV and PBEsol by 0.29 eV), and by 1.1 at most, and had the right sign in 14 of the 14 of 0.2 eV or more. It missed 4 distances between lines of unlike elements by 0.34 eV on average, or 0.16% (HSE06 by 0.26 eV and PBEsol by 0.53 eV), and by 0.5 at most. That met our own marks. It had no case like this one, with such a species on this sort of substrate, so these values' errors may be larger. A transition metal's own line in a compound is less sure: r²SCAN missed 6 measured shifts of Ti, Cr, Fe and Co between gases by 0.45 eV on average, or 18% (HSE06 by 0.30 eV). The scale of Mo and Ti is set in a metallic crystal, and carries over to other materials less well. On such scales r²SCAN's binding energies of gases were off from measurements by -0.1 to +0.1 eV for Sn, -1.2 to -0.3 eV for Ti, -1.1 to -0.3 eV for Cr, +0.3 to +0.4 eV for Fe and +0.2 to +0.9 eV for Co (at most 0.3%), and no other element was tested. A distance between such a line and another element's has that error too, and shifts between like compounds should be surer. On the molecules by which we chose the PAW files, r²SCAN's shifts differed on average from those of all-electron PySCF, whose whole core relaxes, by 0.17 eV for Mo (3%; 4 molecules; 0.04 eV in the final-state part alone), 0.03 eV for F (3%; 8 molecules; 0.01 eV in the final-state part alone), 0.03 eV for O (2%; 8 molecules; 0.05 eV in the final-state part alone) and 0.09 eV for Ti (3%; 3 molecules; 0.10 eV in the final-state part alone). In tests on a few insulators and semiconductors, a line moved by 0.03 eV on average and 0.16 at most with the holes twice as far apart, at the same coverage (21 holes, in PBEsol); by 0.03 eV on average and 0.10 at most with a thicker slab (9 holes, in PBEsol); by 0.01 eV on average and 0.08 at most with a finer k-mesh (15 holes, in PBEsol); by 0.03 eV on average and 0.13 at most with a cutoff of 600 eV and exact projectors (9 holes, in r²SCAN). Between our thin slabs of one compound, the distance of the substrate's own lines from each other varies by up to about 0.4 eV (0.7 in SrTiO₃). No shift of a surface species from a free molecule was checked against measurements, and such a one also has the error of the face's vacuum level. The lines are for this coverage, and include the field of the species in the other cells. In three PBEsol tests outside metals, a quarter of the coverage moved a line by 0.14 to 0.37 eV, or 14 to 27% of the species' change to the vacuum level. A line also depends on its structure: bonds 0.02 Å shorter moved one molecule's Hf 4f by 0.22 eV.", "substrate": {"about": "Its own lines are of a hole on one atom near the clean slab's middle, which is only 6 Å under its outermost atoms, moved by their initial-state shifts to the mean of that element's atoms there.", "binding_energy_eV": {"Ti 2p3/2": {"r²SCAN": 463.4, "HSE06": 463.7, "PBEsol": 462.98}, "O 1s": {"r²SCAN": 535.58, "HSE06": 535.64, "PBEsol": 535.67}}, "electronic_permittivity_in_the_slab's_middle_in_r²SCAN": 5.3, "change_of_the_vacuum_level_from_the_clean_face's_in_r²SCAN_eV": 0.7}, "lines": [{"line": "Mo 3d5/2", "atom": "Mo1", "which_is": "Mo in MoF6, bonded to 6 F, and to O of the surface", "atoms_like_it_with_itself": 1, "bond_lengths_ang": {"F": [1.82, 1.83, 1.84, 1.84, 2.01, 2.01], "surface O": [2.07]}, "height_over_the_clean_face's_outermost_heavy_atom_ang": 1.9, "rerun": "So r²SCAN and HSE06 were run again from r²SCAN's own ground state, which stops sooner, with less of that transfer, and those are the values here. Where a transfer is real, the first value may be the better one. PBEsol's correction for the images takes the new dipole too. At first r²SCAN gave 240.12 eV.", "doubt": "Its energy was slow to settle, probably as electrons drifted into a level that the hole pulls down. So every functional's value may include some or all of that transfer, and a measured line may be split, or lie higher. The functionals differ by over 1 eV, which is far more than usual.", "binding_energy_eV": {"r²SCAN": 240.42, "HSE06": 241.61, "PBEsol": 239.67}, "shifts": [{"from": "free MoF6's Mo bonded to 6 F", "eV": {"r²SCAN": -3.26, "HSE06": -3.21, "PBEsol": -3.24}, "initial-state_part_in_r²SCAN_eV": -0.81, "final-state_part_in_r²SCAN_eV": -2.45}], "in_r²SCAN": {"bader_charge_without_and_with_the_hole_e": [3.12, 2.8], "species'_gain_of_bader_electrons_with_the_hole": 0.62, "correction_for_the_hole's_images_already_included_eV": 3.34}}, {"line": "F 1s", "atom": "F2", "which_is": "F in MoF6, bonded to Mo, and to Ti of the surface", "atoms_like_it_with_itself": 2, "bond_lengths_ang": {"Mo": [2.01], "surface Ti": [2.06]}, "height_over_the_clean_face's_outermost_heavy_atom_ang": 1.2, "binding_energy_eV": {"r²SCAN": 690.65, "HSE06": 690.76, "PBEsol": 690.57}, "shifts": [{"from": "free MoF6's F bonded to Mo", "eV": {"r²SCAN": -2.49, "HSE06": -2.45, "PBEsol": -2.52}, "initial-state_part_in_r²SCAN_eV": -1.11, "final-state_part_in_r²SCAN_eV": -1.38}], "in_r²SCAN": {"bader_charge_without_and_with_the_hole_e": [-0.65, 0.0], "species'_gain_of_bader_electrons_with_the_hole": 0.21, "correction_for_the_hole's_images_already_included_eV": 3.41}}, {"line": "F 1s", "atom": "F3", "which_is": "F in MoF6, bonded to Mo", "atoms_like_it_with_itself": 2, "bond_lengths_ang": {"Mo": [1.84]}, "height_over_the_clean_face's_outermost_heavy_atom_ang": 3.3, "binding_energy_eV": {"r²SCAN": 690.31, "HSE06": 690.44, "PBEsol": 690.27}, "shifts": [{"from": "free MoF6's F bonded to Mo", "eV": {"r²SCAN": -2.83, "HSE06": -2.77, "PBEsol": -2.82}, "initial-state_part_in_r²SCAN_eV": -1.24, "final-state_part_in_r²SCAN_eV": -1.59}], "in_r²SCAN": {"bader_charge_without_and_with_the_hole_e": [-0.51, 0.07], "species'_gain_of_bader_electrons_with_the_hole": 0.34, "correction_for_the_hole's_images_already_included_eV": 3.65}}, {"line": "F 1s", "atom": "F4", "which_is": "F in MoF6, bonded to Mo", "atoms_like_it_with_itself": 2, "bond_lengths_ang": {"Mo": [1.83]}, "height_over_the_clean_face's_outermost_heavy_atom_ang": 1.8, "binding_energy_eV": {"r²SCAN": 690.72, "HSE06": 690.82, "PBEsol": 690.65}, "shifts": [{"from": "free MoF6's F bonded to Mo", "eV": {"r²SCAN": -2.42, "HSE06": -2.39, "PBEsol": -2.45}, "initial-state_part_in_r²SCAN_eV": -0.69, "final-state_part_in_r²SCAN_eV": -1.73}], "in_r²SCAN": {"bader_charge_without_and_with_the_hole_e": [-0.53, 0.05], "species'_gain_of_bader_electrons_with_the_hole": 0.25, "range_of_the_like_atoms'_initial-state_shifts_from_this_one_eV": [0.0, 0.07], "correction_for_the_hole's_images_already_included_eV": 3.49}}, {"line": "O 1s", "atom": "O5", "which_is": "surface O bonded to 3 Ti, and to Mo of the species", "atoms_like_it_with_itself": 1, "bond_lengths_ang": {"Ti": [2.11, 2.11, 2.37], "species Mo": [2.07]}, "height_over_the_clean_face's_outermost_heavy_atom_ang": -0.1, "binding_energy_eV": {"r²SCAN": 536.47, "HSE06": 536.62, "PBEsol": 536.5}, "shifts": [{"from": "the substrate's own line", "eV": {"r²SCAN": 0.89, "HSE06": 0.98, "PBEsol": 0.83}, "initial-state_part_in_r²SCAN_eV": 0.69, "final-state_part_in_r²SCAN_eV": 0.2}], "in_r²SCAN": {"bader_charge_without_and_with_the_hole_e": [-1.18, -0.78], "correction_for_the_hole's_images_already_included_eV": 3.3}}, {"line": "Ti 2p3/2", "atom": "Ti6", "which_is": "surface Ti bonded to 5 O, and to F of the species", "atoms_like_it_with_itself": 2, "bond_lengths_ang": {"O": [1.82, 1.84, 1.9, 2.04, 2.11], "species F": [2.06]}, "height_over_the_clean_face's_outermost_heavy_atom_ang": -0.7, "binding_energy_eV": {"r²SCAN": 463.42, "HSE06": 463.7, "PBEsol": 462.99}, "shifts": [{"from": "the substrate's own line", "eV": {"r²SCAN": 0.02, "HSE06": 0.01, "PBEsol": 0.01}, "initial-state_part_in_r²SCAN_eV": -0.19, "final-state_part_in_r²SCAN_eV": 0.21}], "in_r²SCAN": {"bader_charge_without_and_with_the_hole_e": [2.3, 2.11], "correction_for_the_hole's_images_already_included_eV": 3.11}}], "agreement_of_the_functionals": {"shifts_whose_sign_they_agree_on": 5, "shifts_whose_sign_they_disagree_on": 0, "other_shifts_within_0.1_eV_of_zero_in_one_or_more": 1, "their_mean_span": "0.06 eV, or 3% of the shifts' mean size"}, "clean_face's_top_atoms'_binding_energies_in_r²SCAN_eV": ["O bonded to 2 Ti, 0.0 Å deep: 535.58", "Ti bonded to 5 O, 0.9 Å deep: 463.26", "O bonded to 3 Ti, 0.6 Å deep: 535.92", "Ti bonded to 6 O, 1.4 Å deep: 463.46", "O bonded to 3 Ti, 1.4 Å deep: 535.66", "O bonded to 3 Ti, 2.4 Å deep: 536.18"], "structure": {"about": "In Å, with z along the outward normal. The atoms with lines are numbered, and the rest of the species and the slab's nearest atoms follow.", "cell_ang": [[11.325, 0.0, 0.0], [0.0, 10.247, 0.0], [0.0, 0.0, 27.0]], "atoms": ["Mo1 0.00 0.00 0.00", "F2 -1.87 -0.24 -0.70", "F3 1.16 0.19 1.41", "F4 0.00 1.82 -0.17", "O5 0.00 0.02 -2.07", "Ti6 1.98 0.49 -2.62", "F -1.16 0.19 1.41", "F 0.00 -1.80 0.22", "F 1.87 -0.25 -0.70", "O 2.03 2.16 -1.90", "O 1.81 1.39 -4.22", "O 3.80 -0.03 -2.62", "O 1.82 -1.41 -3.35", "Ti -1.98 0.49 -2.62", "Ti 0.00 -1.95 -3.39", "O 0.00 -3.08 -1.96", "O -1.82 -1.41 -3.35", "O -2.03 2.16 -1.90", "O -3.80 -0.03 -2.62", "Ti 1.90 3.24 -3.35", "Ti 3.76 -1.87 -3.37", "O -1.81 1.39 -4.22", "O 3.74 -3.02 -1.96", "O -3.74 -3.02 -1.96"]}, "run_times": ["the ground state of a slab in VASP, in PBEsol and then r²SCAN and then HSE06, with its answer to a field (151 atoms): 4,638 s on 16 vCPUs (AMD EPYC).", "a core hole of a slab in VASP, in PBEsol and then r²SCAN and then HSE06, 6 runs (151 atoms): 2,380 to 3,631 s each on 16 vCPUs (AMD EPYC).", "a core hole of a slab in VASP, in r²SCAN and then HSE06 (151 atoms): 4,343 s on 16 vCPUs (Intel Xeon)."]}